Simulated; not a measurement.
{"formula": "LiScPd2", "space_group": "P4/mmm", "property": "Bader charges", "method": {"name": "r²SCAN, with Bader's analysis of the density", "program": "our DFT code", "known_error": "In our tests on over 100 crystals, our DFT code's and VASP's mean charges of an element differed by 0.01 e in the median, and by about 0.3 e at most, in perchlorates, where our DFT code's match a calculation with all the electrons."}, "notes": ["A Bader charge is not an oxidation state: in a salt it's usually smaller, and in an alloy it also counts how the atoms share the space.", "Our own script averages the atoms' charges, and gives any maximum of the density on a bond between two like atoms of a non-metal or metalloid to those atoms.", "Electrons between the atoms, as in an electride, count as an atom's unless the density has a maximum there."], "caution": "The crystal's structure or ground state is in some doubt; see the notes after the results.", "values": {"mean_charges_e": {"Li": 0.85, "Sc": 1.59, "Pd": -1.22}, "mean_basin_volumes_Å3": {"Li": 3.2, "Sc": 10.4, "Pd": 24.4}}, "structure": {"cell": {"a": 3.256, "c": 5.884}, "sites": [["Li", "1a", 0, 0, 0], ["Sc", "1b", 0, 0, 0.5], ["Pd", "2h", 0.5, 0.5, 0.2384]], "relaxed_in": "r²SCAN", "starting_structure": "a calculated one from the Alexandria database"}, "ground_state": {"method": "r²SCAN", "program": "our DFT code", "energy_above_hull_meV_per_atom": 0, "magnetic_order": "none"}, "notes_on_the_results": {"notes": ["The remaining notes are on the crystal's structure and ground state.", "Learned potentials relaxed some other structures of this formula and put them higher, and DFT didn't calculate them, so one may still be lower."]}, "run_times": {"this_property": ["Our DFT code, r²SCAN single point with Bader charges (4 atoms, 3,200 k-points): 22 s on 4 vCPUs (Intel Xeon)."]}}